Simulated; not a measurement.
{"formula": "Ag2HgGeTe2Se2", "space_group": "C2", "property": "Seebeck coefficient against doping and temperature", "of": {"carriers": "electrons"}, "method": {"name": "Boltzmann equation at a constant relaxation time, on HSE06's bands with spin–orbit coupling, as our own script fitted them to its levels and r²SCAN's", "program": "The DFT code and BoltzTraP2 26.3.1", "known_error": "In our tests on five undoped semimetals at 300 K, it had the wrong sign in two, and missed the measured coefficients by 8 to 79 μV/K, while it gave another, Fe₂VAl, a false gap of about 1 eV. In later tests with the DFT code on ScAs and WSi₂, whose bands overlap by over 1 eV, it had the right signs, and missed their small coefficients by up to 7 μV/K. In our tests on 16 doped crystals with gaps under 1 eV in r²SCAN, it missed 66 measured coefficients by 20 μV/K in the median, and nine in ten by under 70."}, "notes": ["BoltzTraP2 interpolated the bands from 365 k-points that symmetry leaves distinct, and misses further points near the edges by about 2 meV.", "The undoped values hang on the gap, and the coefficient above all on the assumption that electrons and holes have the same relaxation time. At 300 K they hold only for a perfect crystal, since a real one's defects can outnumber so few carriers.", "Each mass is that of one parabolic band with as many electrons and the same conductivity or Seebeck coefficient. Those are of the electrons alone, and count the undoped crystal's own among them.", "The values without an axis are for grains of all orientations side by side. In so low a symmetry the axes are the conductivity's principal ones, which are found anew at each doping and temperature.", "While one sign of carrier conducts, the coefficient depends on how the relaxation time changes with energy, and not on its length. The second set of values has scattering in proportion to the density of states, which in doped crystals missed measurements by more, nearly always falling short, and sometimes had the wrong sign.", "Doping only moves the Fermi level in the static crystal's bands, which is crude at 10²¹ per cm³. Phonon drag and polarons are left out, and whether the crystal can be so doped or so heated isn't calculated.", "The remaining notes are on the crystal's structure and ground state.", "The ground state's two gaps alone don't show whether spin–orbit coupling has inverted the bands.", "r²SCAN+rVV10 puts Cu's and Ag's filled d levels too high, so such a compound's gap is typically 0.6 to 1.1 eV too narrow, and can close."], "caution": "Some of these results are doubtful; see the notes after them.", "values": {"net_doping_per_cm3": [1e+18, 1e+19, 1e+20, 1e+21], "seebeck_coefficient_microvolt_per_K": {"300 K": [-199, -68, -52, null], "600 K": [-292, -134, -94, null], "900 K": [-252, -205, -134, null]}, "seebeck_coefficient_with_scattering_by_density_of_states_microvolt_per_K": {"300 K": [-146, -29, 25, null], "600 K": [-225, -64, 29, null], "900 K": [-235, -104, 14, null]}, "seebeck_coefficient_by_axis_microvolt_per_K": {"best conducting": {"300 K": [-198, -67, -55, null], "600 K": [-288, -132, -101, null], "900 K": [-227, -211, -143, null]}, "second": {"300 K": [-196, -67, -56, null], "600 K": [-290, -133, -99, null], "900 K": [-247, -207, -139, null]}, "third": {"300 K": [-204, -70, -43, null], "600 K": [-299, -136, -80, null], "900 K": [-284, -196, -114, null]}}, "conductivity_over_relaxation_time_1e18_per_ohm_m_s": {"300 K": [0.25, 2.1, 12, null], "600 K": [0.22, 1.9, 12, null], "900 K": [0.34, 1.7, 11, null]}, "conductivity_over_relaxation_time_by_axis_1e18_per_ohm_m_s": {"best conducting": {"300 K": [0.26, 2.2, 13, null], "600 K": [0.23, 2.0, 13, null], "900 K": [0.35, 1.7, 13, null]}, "second": {"300 K": [0.26, 2.1, 12, null], "600 K": [0.23, 1.9, 12, null], "900 K": [0.34, 1.7, 12, null]}, "third": {"300 K": [0.23, 2.0, 10, null], "600 K": [0.21, 1.9, 10, null], "900 K": [0.33, 1.6, 9.4, null]}}, "undoped_seebeck_coefficient_microvolt_per_K": {"300 K": -460, "600 K": -265, "900 K": -191}, "undoped_seebeck_coefficient_with_scattering_by_density_of_states_microvolt_per_K": {"300 K": -760, "600 K": -397, "900 K": -265}, "undoped_seebeck_coefficient_by_axis_microvolt_per_K": {"best conducting": {"300 K": -292, "600 K": -200, "900 K": -146}, "second": {"300 K": -501, "600 K": -264, "900 K": -181}, "third": {"300 K": -662, "600 K": -350, "900 K": -253}}, "undoped_conductivity_over_relaxation_time_1e18_per_ohm_m_s": {"300 K": 0.00011, "600 K": 0.029, "900 K": 0.25}, "undoped_conductivity_over_relaxation_time_by_axis_1e18_per_ohm_m_s": {"best conducting": {"300 K": 0.00014, "600 K": 0.032, "900 K": 0.26}, "second": {"300 K": 0.00011, "600 K": 0.029, "900 K": 0.25}, "third": {"300 K": 9e-05, "600 K": 0.025, "900 K": 0.23}}, "undoped_carriers_of_each_sign_per_cm3": {"300 K": 350000000000000.0, "600 K": 1.1e+17, "900 K": 1.1e+18}, "fermi_level_above_the_conduction_band_bottom_eV": {"300 K": [0.02, 0.15, 0.43, null], "600 K": [-0.04, 0.13, 0.4, null], "900 K": [-0.08, 0.08, 0.37, null]}, "conductivity_mass_in_electron_masses": {"300 K": [0.11, 0.13, 0.23, null], "600 K": [0.13, 0.15, 0.24, null], "900 K": [0.15, 0.17, 0.25, null]}, "seebeck_mass_in_electron_masses": {"300 K": [0.095, 0.11, 0.38, null], "600 K": [0.11, 0.12, 0.36, null], "900 K": [0.14, 0.16, 0.37, null]}, "highest_power_factor_over_relaxation_time_1e10_W_per_m_K2_s": {"300 K": 4.1, "600 K": 14, "900 K": 28}, "doping_at_that_power_factor_per_cm3": {"300 K": 2e+20, "600 K": 2e+20, "900 K": 3e+20}, "seebeck_coefficient_at_that_power_factor_microvolt_per_K": {"300 K": -46, "600 K": -83, "900 K": -109}, "with_a_coefficient_of_at_least_100_microvolt_per_K": {"highest_power_factor_over_relaxation_time_1e10_W_per_m_K2_s": {"300 K": 1.1, "600 K": 4.0}, "doping_at_that_power_factor_per_cm3": {"300 K": 3e+18, "600 K": 2e+19}, "seebeck_coefficient_at_that_power_factor_microvolt_per_K": {"300 K": -124, "600 K": -100}}, "gap_of_these_bands_eV": 0.46}, "structure": {"cell": {"a": 13.499, "b": 6.108, "c": 6.079, "beta": 115.28}, "sites": [["Ag", "4c", 0.2451, 0, 0.2891], ["Hg", "2a", 0, 0.4065, 0], ["Ge", "2b", 0, 0.9214, 0.5], ["Te", "4c", 0.1357, 0.1824, 0.8364], ["Se", "4c", 0.1112, 0.7208, 0.3556]], "relaxed_in": "r²SCAN+rVV10", "starting_structure": "a calculated one from the Open Quantum Materials Database"}, "ground_state": {"method": "r²SCAN+rVV10", "program": "dft", "energy_above_hull_meV_per_atom": 32, "magnetic_order": "none"}, "notes_on_the_results": {"notes": ["The bands are r²SCAN's, corrected by a fit to HSE06's own levels at 49 k-points. Near the edges the fit misses a point that is left out of it by about 9 meV, on average.", "The bands have a gap of 0.46 eV, against a gap of 0.15 eV in r²SCAN with spin–orbit coupling. HSE06 was made self-consistent on a thin k-mesh, which can widen a narrow gap by about 0.05 eV.", "Within 0.3 eV of their bottom, the conduction bands have minima at Γ (one valley).", "The undoped crystal's own electrons and holes change the coefficient by 10 μV/K or more up to 10¹⁸ per cm³ at 900 K, and the second set's often at heavier doping and lower temperature too. Those values hang on the gap, and on giving electrons and holes the same relaxation time.", "A null Seebeck coefficient at one doping is where the Fermi level would lie over 0.5 eV beyond the gap, which wasn't calculated.", "The highest power factor is sought among the dopings of 10¹⁷ to 10²¹ per cm³ that give the coefficient the carriers' own sign, and leave the Fermi level within 0.5 eV of the gap. At 300, 600 and 900 K it is still rising at one of those limits. At 300 and 600 K its coefficient is under 100 μV/K in size, so the carriers' own conduction of heat would leave a poor thermoelectric.", "The remaining notes are on the crystal's structure and ground state.", "The crystal's relaxation moved far from the starting structure."]}, "run_times": {"this_property": ["r²SCAN single point, 2 runs (8 atoms): 12 s (48 k-points) and 23 s (200 k-points) on 4 vCPUs (AMD EPYC).", "r²SCAN single point with band energies (8 atoms, 96 k-points, bands at 185 k-points): 17 s on 16 vCPUs (AMD EPYC).", "r²SCAN single point with band energies (8 atoms, 96 k-points, bands at 5 k-points): 19 s on 4 vCPUs (AMD EPYC).", "r²SCAN+SOC single point with band energies, 7 runs (8 atoms, 75 k-points): from 17 s (bands at 7 k-points) to 60 s (bands at 101 k-points) on 16 vCPUs (AMD EPYC), summing to 4.9 min.", "Gaussian-process model of a hybrid's correction to the bands, 4 runs: 2 s each on 4 vCPUs (AMD EPYC), summing to 8 s.", "HSE06+SOC single point with band energies, 3 runs (8 atoms, 16 k-points, light settings): from 2.1 min (bands at 12 k-points) to 2.5 min (bands at 18 k-points) on 16 vCPUs (AMD EPYC), summing to 6.8 min.", "BoltzTraP2, band interpolation and Boltzmann transport (8 atoms, 10 bands, 365 irreducible k-points): 21 s on 4 vCPUs (AMD EPYC).", "BoltzTraP2, band interpolation and search for valleys (8 atoms, 10 bands, 365 irreducible k-points): 17 s on 4 vCPUs (AMD EPYC).", "Together these used 3.3 vCPU-hours."]}}